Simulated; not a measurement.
{"formula": "SrAl12O19", "space_group": "P6_3/mmc", "property": "relaxed structure and formation energy", "method": {"name": "r²SCAN", "program": "dft", "known_error": "On oxides and halides in our tests, it missed measured formation enthalpies by 0.07 eV per atom and volumes by 1% on average. Its competing phases and elements may have used one too. Put on one zero, their energies agreed within 0.13 meV per atom in nine of ten, but about one magnetic run in fifty ended in another state."}, "notes": ["A learned potential took the relaxation's first steps, and DFT finished it. No distortion of lower symmetry was looked for, except any that an order of spins or orbitals brings, so the crystal may be unstable against one.", "The hull is built from a list of measured and predicted phases of these elements, in the same method. Most of those were relaxed by a learned potential and then loosely by DFT, which in a few left the potential's cell as it was.", "A label such as Al1 counts that element's sites, in the structure's order.", "The formation energy is relative to fcc Sr (ferromagnetic in r²SCAN, unlike the real metal; the moments lower that metal by about 8 meV per Sr atom), fcc Al and O₂ molecules.", "The gap in r²SCAN is typically 20 to 30% too narrow, by our tests."], "structure": {"cell": {"a": 5.572, "c": 21.923}, "sites": [["Sr", "2c", "1/3", "2/3", 0.25], ["Al", "2a", 0, 0, 0], ["Al", "2b", 0, 0, 0.25], ["Al", "4f", "1/3", "2/3", 0.5284], ["Al", "4f", "1/3", "2/3", 0.6906], ["Al", "12k", 0.1682, 0.3364, 0.1088], ["O", "4e", 0, 0, 0.1495], ["O", "4f", "1/3", "2/3", 0.0543], ["O", "6h", 0.8184, 0.6368, 0.25], ["O", "12k", 0.1548, 0.3096, 0.552], ["O", "12k", 0.4976, 0.9952, 0.1482]], "relaxed_in": "r²SCAN", "before_relaxation": {"source": "a calculated one from the Materials Project", "space_group": "P6_3/mmc", "cell": {"a": 5.627, "c": 22.16}, "sites": [["Sr", "2c", "1/3", "2/3", 0.25], ["Al", "2a", 0, 0, 0], ["Al", "2b", 0, 0, 0.25], ["Al", "4f", "1/3", "2/3", 0.5282], ["Al", "4f", "1/3", "2/3", 0.6904], ["Al", "12k", 0.1683, 0.3366, 0.1088], ["O", "4e", 0, 0, 0.1493], ["O", "4f", "1/3", "2/3", 0.0543], ["O", "6h", 0.8184, 0.6368, 0.25], ["O", "12k", 0.1549, 0.3098, 0.5519], ["O", "12k", 0.4975, 0.995, 0.1482]]}}, "values": {"formation_energy_eV_per_atom": -3.321, "energy_above_hull_meV_per_atom": 0, "cohesive_energy_eV_per_atom": 6.41, "band_gap_eV": 5.56, "gap_is_direct": true, "least_direct_gap_eV": 5.56, "density_g_per_cm3": 4.03, "volume_Å3_per_atom": 9.21, "magnetic_order": "none", "dimensions_of_bonding": 3, "is_polar": false, "nearest_neighbours_Å": {"Al–O": 1.75, "Sr–O": 2.74}, "neighbours": {"Sr": "12 O (6 at 2.74 and 6 at 2.79 Å) [SrO₁₂ anticuboctahedron]", "Al1": "6 O at 1.88 Å [AlO₆ octahedron]", "Al2": "5 O (3 at 1.75 and 2 at 2.20 Å) [distorted AlO₅ trigonal bipyramid]", "Al3": "4 O (3 at 1.80 and 1 at 1.81 Å) [AlO₄ tetrahedron]", "Al4 and Al5": "6 O at 1.81 to 2.00 Å [AlO₆ octahedron, uneven bonds, angles 81 to 99°]", "O1": "4 Al (3 at 1.85 and 1 at 2.20 Å)", "O2": "4 Al (1 at 1.81 and 3 at 1.99 Å)", "O3": "3 Al (1 at 1.75 and 2 at 1.96 Å) and 2 Sr at 2.79 Å", "O4": "4 Al (1 at 1.80, 1 at 1.88 and 2 at 2.00 Å)", "O5": "3 Al (2 at 1.81 and 1 at 1.88 Å) and 1 Sr at 2.74 Å"}, "shortest_distances_of_other_pairs_Å": {"Al–Al": 2.6, "Sr–Al": 3.22}, "lowest_mixture_of_other_formulas": [{"formula": "Al2O3", "space_group": "R-3c", "share_of_atoms": 0.664, "formation_energy_eV_per_atom": -3.308, "structure_is_from": "the Materials Project"}, {"formula": "Sr4Al14O25", "space_group": "Pmma", "share_of_atoms": 0.336, "formation_energy_eV_per_atom": -3.331, "structure_is_from": "the Materials Project"}], "energy_above_that_mixture_meV_per_atom": -5}, "measured": ["Measured: band gap 7.6 eV (magnetoplumbite, approximate)."], "notes_on_the_results": {"notes": ["Through its 12 O, Sr shares faces with 6 Al, edges with 9 Al, and corners with 6 Sr. Through its 4 to 6 O, each Al shares faces with 0 to 3 Sr and 0 to 1 Al, edges with 0 to 3 Sr and 0 to 6 Al, and corners with 6 to 12 Al (Al–O–Al 119 to 138°).", "Another structure of this formula, one from the Materials Project in space group P6_3mc, lies 1 meV per atom below the crystal, which counts as a tie, and has nearly the same volume.", "The relaxed crystal is itself among the listed phases, one from the Materials Project, and the Materials Project or the COD lists a sample in its space group.", "No moments survive from a start with parallel spins.", "The band gap is direct, at Γ."]}, "run_times": {"relaxation_and_ground_state": ["The learned potential PET-MAD, first guess at the structure, which DFT may not use (64 atoms): 19 s on 4 vCPUs (Intel Xeon).", "r²SCAN single point, 2 runs (64 atoms): 14 s (98 k-points) and 18 s (32 k-points, spin-polarised) on 16 vCPUs (AMD EPYC).", "r²SCAN relaxation (64 atoms, 32 k-points, 5 steps): 16 s on 16 vCPUs (AMD EPYC).", "r²SCAN single point with band energies, 2 runs (64 atoms, 32 k-points): 13 s (bands at 3 k-points) and 19 s (bands at 24 k-points) on 16 vCPUs (AMD EPYC).", "Together these used 23 vCPU-minutes."]}}